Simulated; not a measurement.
{"formula": "Y2CoZnC", "space_group": "P4/mmm", "property": "altermagnetism and spin splitting", "method": {"name": "r²SCAN", "program": "dft", "known_error": "Its classing of a given order agreed with a second analysis for all 137 antiferromagnets in our tests, so it is as sure as the calculated order and structure."}, "notes": ["In the calculated order, spins are opposed in all of the Co–Co pairs at 3.63 Å and in none at 4.99 Å. The real crystal's pattern can be another.", "The remaining notes are on the crystal's structure and ground state.", "r²SCAN puts the magnetic metals Cr, Fe and Co too low in energy beside many of their compounds, so one that has been made can seem unstable, most of all where that element is among its competing phases.", "r²SCAN can give a metal moments that are too large, or that the real one lacks, and can choose the wrong order."], "structure": {"cell": {"a": 4.986, "c": 3.63}, "sites": [["Y", "2e", 0, 0.5, 0.5], ["Co", "1a", 0, 0, 0], ["Zn", "1c", 0.5, 0.5, 0], ["C", "1b", 0, 0, 0.5]], "relaxed_in": "r²SCAN", "starting_structure": "a calculated one from the Open Quantum Materials Database"}, "values": {"is_altermagnet": false, "largest_spin_moment_within_a_sphere_μB": 1.12}, "ground_state": {"method": "r²SCAN", "program": "dft", "energy_above_hull_meV_per_atom": 3, "magnetic_order": "antiferromagnetic"}, "notes_on_the_results": {"notes": ["It isn't an altermagnet, since a translation takes one spin's atoms to the other's, which makes the two spins' bands the same at every k-point. None of the orders that were searched is one."]}}